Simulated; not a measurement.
{"formula": "Sc8CoAl2", "space_group": "Immm", "property": "a calculation that gave no result", "of": {"calculation": "magnetocrystalline anisotropy", "settings": {"functional": "r2SCAN", "self-consistent": false}}, "method": {"name": "magnetocrystalline anisotropy, for the crystal as relaxed in r²SCAN", "program": "dft"}, "notes": ["The remaining notes are on the crystal's structure and ground state.", "r²SCAN puts the magnetic metals Cr, Fe and Co too low in energy beside many of their compounds, so one that has been made can seem unstable, most of all where that element is among its competing phases.", "r²SCAN can give a metal moments that are too large, or that the real one lacks, and can choose the wrong order."], "structure": {"cell": {"a": 4.973, "b": 6.409, "c": 14.556}, "sites": [["Sc", "4g", 0, 0.248, 0], ["Sc", "4i", 0, 0, 0.191], ["Sc", "8l", 0, 0.2382, 0.3736], ["Co", "2b", 0, 0.5, 0.5], ["Al", "4j", 0.5, 0, 0.3148]], "relaxed_in": "r²SCAN", "starting_structure": "a calculated one from the Alexandria database"}, "ground_state": {"method": "r²SCAN", "program": "dft", "energy_above_hull_meV_per_atom": 45, "magnetic_order": "ferrimagnetic"}, "notes_on_the_results": {"notes": ["The anisotropy is not settled, since the spins' response to spin–orbit coupling could not be solved."]}, "run_times": {"this_calculation": ["r²SCAN single point with force-theorem magnetic anisotropy, stopped by an error (11 atoms, 243 k-points, spin-polarised): 51 s on 16 vCPUs (AMD EPYC)."]}}